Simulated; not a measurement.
{"formula": "MnAu", "space_group": "P4/mmm", "property": "surface energy and work function", "of": {"face": "(0 0 1)", "termination": "half a plane of Au, with Mn at 1.53 Å beneath it as cut"}, "method": {"name": "r²SCAN on a slab", "program": "dft", "known_error": "In our r²SCAN tests on four faces of Fe and Ni, work functions were 0.25 to 1.0 eV too low, and Fe's mean surface energy matched measurement; other magnets' are untested."}, "notes": ["The slab was started in the crystal's magnetic order, and no other was tried at the face.", "The surface stress is rough: in our test on one face of a metal, it went from 0.8 to 1.9 N/m with the mesh and the thickness.", "The moments are sizes, for each element's outermost atoms, however deep those lie. Each is within a sphere whose radius is about 0.4 of its atom's shortest bond, so a change in that bond at the face changes the value by that alone.", "The cut leaves half of one plane on each side, and a face that ends in a whole plane can have very different values.", "The cut breaks 37.1 Mn–Au (2.78 Å), 9.3 Au–Au (3.05 Å) and 9.3 Mn–Mn (3.05 Å) bonds per nm², for the two new faces together.", "The slab is bare and stoichiometric. A learned potential (PET-OMat) chose its cut and starting positions, from which r²SCAN relaxed it. A reconstruction may have been missed, and no other thickness was tried.", "The values leave out spin–orbit coupling.", "The remaining notes are on the crystal's structure and ground state.", "r²SCAN can give a metal moments that are too large, or that the real one lacks, and can choose the wrong order.", "r²SCAN's large moments on Mn made several metals' volumes over 5% too large in our tests."], "values": {"surface_energy_J_per_m2": 1.49, "work_function_eV": 4.44, "tensile_surface_stress_averaged_over_directions_N_per_m": 1.6, "outer_atoms_move_out_from_slab_middle_A": {"Au": -0.04}, "moment_within_spheres_of_topmost_atoms_μB": {"Mn": 4.31}, "their_moment_within_spheres_in_the_crystal_μB": {"Mn": 4.2}}, "structure": {"cell": {"a": 3.283, "c": 3.052}, "sites": [["Mn", "1a", 0, 0, 0], ["Au", "1d", 0.5, 0.5, 0.5]], "relaxed_in": "r²SCAN", "starting_structure": "a calculated one from the Materials Project", "slab": {"atoms": 24, "thickness_A": 18.3, "surface_cell": {"a": 3.28, "b": 6.57, "gamma": 90.0}}}, "ground_state": {"method": "r²SCAN", "program": "dft", "energy_above_hull_meV_per_atom": 0, "magnetic_order": "antiferromagnetic"}, "notes_on_the_results": {"notes": ["Another cut of this face gives 1.47 J/m², as the mean of its two sides.", "The remaining notes are on the crystal's structure and ground state.", "The crystal's relaxation began in space group Pm-3m with 2 atoms in the primitive cell, and didn't keep that symmetry."]}, "run_times": {"this_property": ["The learned potential PET-OMat, first guess at the structure, which DFT may not use (4 atoms): 8 s on 4 vCPUs (AMD EPYC).", "The learned potential PET-OMat, screening and relaxations of candidate slabs, 3 runs (at most 96 atoms): from 28 s (1 face) to 1.7 min (12 faces) on 16 vCPUs, summing to 2.7 min.", "r²SCAN relaxation in a fixed cell (20 atoms, 48 k-points, spin-polarised, cell with vacuum, 4 steps): 40 s on 16 vCPUs (AMD EPYC).", "r²SCAN single point (20 atoms, 108 k-points, spin-polarised, cell with vacuum): 44 s on 16 vCPUs (AMD EPYC).", "r²SCAN single point (4 atoms, 3,024 k-points, spin-polarised): 42 s on 4 vCPUs (Intel Xeon 6975P-C).", "r²SCAN relaxation in a fixed cell, 4 runs (spin-polarised, cell with vacuum): from 19 s (12 atoms, 121 k-points, 4 steps) to 73 s (24 atoms, 66 k-points, 5 steps) on 16 vCPUs (AMD EPYC), summing to 2.7 min.", "r²SCAN single point, 5 runs (spin-polarised): from 24 s (8 atoms, 1,683 k-points) to 79 s (24 atoms, 153 k-points, cell with vacuum) on 16 vCPUs (AMD EPYC), summing to 3.4 min.", "r²SCAN single point, 2 runs (4 atoms, spin-polarised): 18 s (3,179 k-points) and 51 s (3,060 k-points) on 4 vCPUs (AMD EPYC).", "Together these used 2.9 vCPU-hours.", "These runs were for 5 cuts of its faces together."]}}